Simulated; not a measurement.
{"formula": "Y12Co6Pb", "space_group": "Im-3", "property": "magnetic ordering temperature, exchange couplings and magnons", "method": {"name": "r²SCAN linear response, with a classical Monte Carlo", "program": "The DFT code and UppASD 6.0.2"}, "notes": ["The spins are turned slightly, with all the electrons free to relax, and the energy is mapped on E = −Σ J e·e over pairs of unit vectors, so a positive J favours parallel spins.", "The Curie–Weiss temperature is much rougher than an ordering temperature, and can have the wrong sign where couplings compete.", "A coupling's neighbours are the number of such pairs that an atom of its first site has, on average.", "The values leave out spin–orbit coupling.", "The remaining notes are on the crystal's structure and ground state.", "r²SCAN puts the magnetic metals Cr, Fe and Co too low in energy beside many of their compounds, so one that has been made can seem unstable, most of all where that element is among its competing phases.", "r²SCAN can give a metal moments that are too large, or that the real one lacks, and can choose the wrong order."], "caution": "Some of these results are doubtful; see the notes after them.", "structure": {"cell": {"a": 9.744}, "sites": [["Y", "24g", 0, 0.1935, 0.3032], ["Co", "12e", 0.1105, 0, 0.5], ["Pb", "2a", 0, 0, 0]], "relaxed_in": "r²SCAN", "starting_structure": "a calculated one from the Materials Cloud three-dimensional crystals database, as copied in the data set Massive Atomic Diversity"}, "values": {"curie_temperature_K": 210, "mean_field_temperature_K": 338, "curie_weiss_temperature_K": 338, "model_keeps_the_order": true, "magnon_bandwidth_meV": 337, "mean_spins_by_hirshfeld_partitioning_μB": {"Co": 0.81}, "chief_couplings": [{"pair": "Co–Co", "distance_Å": 2.15, "neighbours": 1, "J_meV": 45.9}, {"pair": "Co–Co", "distance_Å": 3.94, "neighbours": 4, "J_meV": 2.5}, {"pair": "Co–Co", "distance_Å": 6.05, "neighbours": 4, "J_meV": 3.8}, {"pair": "Co–Co", "distance_Å": 6.27, "neighbours": 8, "J_meV": 1.3}, {"pair": "Co–Co", "distance_Å": 7.41, "neighbours": 4, "J_meV": -1.1}, {"pair": "Co–Co", "distance_Å": 9.74, "neighbours": 4, "J_meV": 0.8}, {"pair": "Co–Co", "distance_Å": 9.74, "neighbours": 2, "J_meV": 0.4}]}, "ground_state": {"method": "r²SCAN", "program": "dft", "energy_above_hull_meV_per_atom": 13, "magnetic_order": "ferrimagnetic"}, "notes_on_the_results": {"notes": ["In this calculation it is a metal. The moment on Y (0.36 μB) counts as induced, and not as a spin. Induced moments are by Hirshfeld's partitioning. The spins of Co are given the atoms' own moments, by Hirshfeld's partitioning, since the DFT code's figure for the moment that turns with each is much smaller, or of the other sign. The magnons depend on that choice, and are rough.", "All of one atom's couplings add up to: Co +87.4 meV. The model fades them out between 12 and 24 Å, and each sum is of the faded ones, though the chief couplings are given whole.", "In the model this order is stable against every small turn, so no spiral, canting or other order lies lower.", "Moments this small change their size as they turn, which the model leaves out, so the temperatures may be wrong by a factor of two or more.", "The magnons are from linear spin-wave theory without anisotropy, and the stiffness D of ħω = Dq² is 6930 meV Å². That is an exchange stiffness A of 3.3 pJ/m. The stiffness is for the crystal's own net moment, which is 0.11 times the sum of the model's spins. With the two so far apart, neither stiffness is given as a value. The higher magnons would be broadened by the electrons' spin flips. The model holds these small moments at a fixed size, so its magnons may be far off.", "The response is on a k-mesh of 216 points, with a smearing of 0.1 eV.", "A metal's distant couplings converge slowly. In our test on 142 metals of up to 16 atoms, by the force theorem, a k-mesh 1.5 times as fine, with the couplings faded out by 36 Å, changed the mean-field temperature by a median 1%. It changed those stiffnesses and magnon speeds that we would give as values by a median 3%, and one in ten by over 14%, and it reversed the order's stability against small turns in 9 of the metals."]}, "run_times": {"this_property": ["r²SCAN single point (19 atoms, 32 k-points, spin-polarised, light settings): 20 s on 4 vCPUs (AMD EPYC).", "r²SCAN single point with exchange couplings (19 atoms, 6×6×6 k-mesh, spin-polarised): 22 min on 16 vCPUs (Intel Xeon).", "UppASD, classical Heisenberg Monte Carlo temperature scan with the model's ground state and spin waves (6 spins and 2,283 couplings per cell, supercells of some thousands of spins): 6.4 min on 2 vCPUs (AMD EPYC).", "Together these used 6.1 vCPU-hours."]}}